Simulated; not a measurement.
{"series": "HfO2 with n Si on cation sites and 1 uncompensated anion vacancy, in a cell of 32 formula units, stress-free", "what_changes": "the number n", "about": "These values are gathered from the members' own records, and the series may have further members that aren't given here. A pair of members is compared in the methods that have both. The methods disagree on it if two put it in opposite orders, each by more than any stated margin, and it's otherwise too close to tell if one is within that margin. Signs are counted likewise. A percentage is null where the mean size is within the margin. Agreement between methods doesn't show that they're right.", "quantities": [{"quantity": "the monoclinic (P2₁/c) phase's energy over the polar phase's, in meV per formula unit", "methods_and_checks": ["DFT, from structures that the learned potential PET-MAD proposed. Each semilocal functional has its own relaxations, and any other method is a single point on those of r²SCAN+rVV10. The nearest checks against measurements follow, for r²SCAN+rVV10. The tetragonal phase's energy over the monoclinic's at 0 K, against the heats of that change in hot HfO2 and ZrO2: 28% too high on 2 values (mark 30%); the change is 98% off. This missed our marks. Whether the dopants with which one lab found a high remanent polarisation (Y, La, Sr, Ba, Nd, Sm and Er) favour polar over monoclinic HfO2, at 6.25%, more than those with a low one (Al, Ga, In, Mg, Co and Ni): 42 of 42 pairs go the right way. This met our marks. The order within either group wasn't tested. Which way HfO2's phases move with more Y, Sr, Ba, Mg or Ce, against experiment: 5 of 6 go the right way. This met our marks. The wrong one is Mg's."], "members": [{"member": "n = 0 (Hf32O63)", "r²SCAN+rVV10": -38.6, "r²SCAN": -56.0, "PBEsol": -55.1, "LDA": -43.8, "HSE06": -63.6}, {"member": "n = 1 (Hf31SiO63)", "r²SCAN+rVV10": -37.4, "r²SCAN": -58.5, "PBEsol": -54.8, "LDA": -39.5, "HSE06": -69.1}, {"member": "n = 2 (Hf30Si2O63)", "r²SCAN+rVV10": -46.2, "r²SCAN": -64.0, "PBEsol": -59.8, "LDA": -46.6, "HSE06": -73.9}], "agreement": {"margin": 2.0, "all methods": {"on_each_member's_sign": {"agree": 3, "disagree": 0}, "on_each_pair's_order": {"agree": 2, "disagree": 1}}, "r²SCAN against r²SCAN+rVV10": {"on_each_member's_sign": {"agree": 3, "disagree": 0}, "on_each_pair's_order": {"agree": 2, "disagree": 0, "too_close_to_tell": 1}, "mean_difference": -18.8, "mean_absolute_difference_as_percent_of_the_mean_size": 46.1, "mean_absolute_difference_in_changes_between_members_as_percent_of_their_mean_size": 42.0}, "PBEsol against r²SCAN+rVV10": {"on_each_member's_sign": {"agree": 3, "disagree": 0}, "on_each_pair's_order": {"agree": 2, "disagree": 0, "too_close_to_tell": 1}, "mean_difference": -15.8, "mean_absolute_difference_as_percent_of_the_mean_size": 38.9, "mean_absolute_difference_in_changes_between_members_as_percent_of_their_mean_size": 43.2}, "LDA against r²SCAN+rVV10": {"on_each_member's_sign": {"agree": 3, "disagree": 0}, "on_each_pair's_order": {"agree": 2, "disagree": 0, "too_close_to_tell": 1}, "mean_difference": -2.57, "mean_absolute_difference_as_percent_of_the_mean_size": 6.3, "mean_absolute_difference_in_changes_between_members_as_percent_of_their_mean_size": 54.5}, "HSE06 against r²SCAN+rVV10": {"on_each_member's_sign": {"agree": 3, "disagree": 0}, "on_each_pair's_order": {"agree": 2, "disagree": 0, "too_close_to_tell": 1}, "mean_difference": -28.1, "mean_absolute_difference_as_percent_of_the_mean_size": 69.1, "mean_absolute_difference_in_changes_between_members_as_percent_of_their_mean_size": 76.1}}}, {"quantity": "the tetragonal (P4₂/nmc) phase's energy over the polar phase's, in meV per formula unit", "methods_and_checks": ["DFT, from structures that the learned potential PET-MAD proposed. Each semilocal functional has its own relaxations, and any other method is a single point on those of r²SCAN+rVV10. The nearest checks against measurements follow, for r²SCAN+rVV10. The tetragonal phase's energy over the monoclinic's at 0 K, against the heats of that change in hot HfO2 and ZrO2: 28% too high on 2 values (mark 30%); the change is 98% off. This missed our marks. Whether the dopants with which one lab found a high remanent polarisation (Y, La, Sr, Ba, Nd, Sm and Er) favour polar over monoclinic HfO2, at 6.25%, more than those with a low one (Al, Ga, In, Mg, Co and Ni): 42 of 42 pairs go the right way. This met our marks. The order within either group wasn't tested. Which way HfO2's phases move with more Y, Sr, Ba, Mg or Ce, against experiment: 5 of 6 go the right way. This met our marks. The wrong one is Mg's."], "members": [{"member": "n = 0 (Hf32O63)", "r²SCAN+rVV10": 77.7, "r²SCAN": 79.1, "PBEsol": 72.9, "LDA": 65.8, "HSE06": 73.5}, {"member": "n = 1 (Hf31SiO63)", "note": "Its own record lists a doubt. Of the Hf and Zr that could have eight bonds in the tetragonal cell, fewer keep them in r²SCAN (44%) than in r²SCAN+rVV10 (85%). So that cell has distorted there, and part of the difference between the functionals is one of structure.", "r²SCAN+rVV10": 38.7, "PBEsol": 39.5, "LDA": 33.2, "HSE06": 33.3}, {"member": "n = 2 (Hf30Si2O63)", "note": "Its own record lists a doubt. The cell that is listed as tetragonal is so only on average. It has distorted with the cell's own period, and only 61% of the Hf and Zr that could have eight bonds keep them. An undistorted tetragonal phase would lie higher.", "r²SCAN+rVV10": -5.7, "r²SCAN": -6.0, "PBEsol": 1.2, "LDA": -1.0, "HSE06": -9.8}]}, {"quantity": "the polar phase's gap, in eV", "methods_and_checks": ["DFT, from structures that the learned potential PET-MAD proposed. Each semilocal functional has its own relaxations, and any other method is a single point on those of r²SCAN+rVV10. The gap counts a defect's level. The nearest checks against measurements follow. The HSE06 gap, against a film of Hf0.5Zr0.5O2: 6% too high on 1 value (mark 10%). This met our marks."], "members": [{"member": "n = 0 (Hf32O63)", "r²SCAN+rVV10": 2.1, "r²SCAN": 2.08, "PBEsol": 1.73, "LDA": 1.67, "HSE06": 2.76}, {"member": "n = 1 (Hf31SiO63)", "r²SCAN+rVV10": 1.73, "r²SCAN": 1.75, "PBEsol": 1.34, "LDA": 1.24, "HSE06": 2.41}, {"member": "n = 2 (Hf30Si2O63)", "r²SCAN+rVV10": 1.77, "r²SCAN": 1.79, "PBEsol": 1.36, "LDA": 1.25, "HSE06": 2.46}], "agreement": {"margin": 0.03, "all methods": {"on_each_member's_sign": {"agree": 3, "disagree": 0}, "on_each_pair's_order": {"agree": 2, "disagree": 0, "too_close_to_tell": 1}}, "r²SCAN against r²SCAN+rVV10": {"on_each_member's_sign": {"agree": 3, "disagree": 0}, "on_each_pair's_order": {"agree": 3, "disagree": 0}, "mean_difference": 0.00667, "mean_absolute_difference_as_percent_of_the_mean_size": 1.1, "mean_absolute_difference_in_changes_between_members_as_percent_of_their_mean_size": 10.8}, "PBEsol against r²SCAN+rVV10": {"on_each_member's_sign": {"agree": 3, "disagree": 0}, "on_each_pair's_order": {"agree": 2, "disagree": 0, "too_close_to_tell": 1}, "mean_difference": -0.39, "mean_absolute_difference_as_percent_of_the_mean_size": 20.9, "mean_absolute_difference_in_changes_between_members_as_percent_of_their_mean_size": 10.8}, "LDA against r²SCAN+rVV10": {"on_each_member's_sign": {"agree": 3, "disagree": 0}, "on_each_pair's_order": {"agree": 2, "disagree": 0, "too_close_to_tell": 1}, "mean_difference": -0.48, "mean_absolute_difference_as_percent_of_the_mean_size": 25.7, "mean_absolute_difference_in_changes_between_members_as_percent_of_their_mean_size": 24.3}, "HSE06 against r²SCAN+rVV10": {"on_each_member's_sign": {"agree": 3, "disagree": 0}, "on_each_pair's_order": {"agree": 3, "disagree": 0}, "mean_difference": 0.677, "mean_absolute_difference_as_percent_of_the_mean_size": 36.2, "mean_absolute_difference_in_changes_between_members_as_percent_of_their_mean_size": 8.1}}}, {"quantity": "the barrier to uniform reversal by the tetragonal structure, in meV per formula unit", "methods_and_checks": ["DFT, from structures that the learned potential PET-MAD proposed. Each semilocal functional has its own relaxations, and any other method is a single point on those of r²SCAN+rVV10. A barrier is its top over the starting state, so it leaves out the larger climb from any lower structure on the way. Barriers have no measured values. The nearest checks against measurements follow, for r²SCAN+rVV10. The steepest slope of a uniform reversal's energy against its polarisation, on the route where it's least, against the coercive fields along c of (111) HfO2 films with Ce, Y or Zr: 7.7 times as large on 5 values (mark 50%). This missed our marks. Films switch by nuclei and moving walls."], "members": [{"member": "n = 0 (Hf32O63)", "r²SCAN+rVV10": 83.1, "r²SCAN": 81.9, "PBEsol": 78.2, "LDA": 77.4, "HSE06": 77.2}, {"member": "n = 1 (Hf31SiO63)", "r²SCAN+rVV10": 53.7, "r²SCAN": 54.1, "PBEsol": 54.7, "LDA": 57.7, "HSE06": 46.7}, {"member": "n = 2 (Hf30Si2O63)", "r²SCAN+rVV10": 47.4, "r²SCAN": 47.9, "PBEsol": 55.0, "LDA": 60.3, "HSE06": 40.7}], "agreement": {"margin": 2.0, "all methods": {"on_each_member's_sign": {"agree": 3, "disagree": 0}, "on_each_pair's_order": {"agree": 2, "disagree": 1}}, "r²SCAN against r²SCAN+rVV10": {"on_each_member's_sign": {"agree": 3, "disagree": 0}, "on_each_pair's_order": {"agree": 3, "disagree": 0}, "mean_difference": -0.1, "mean_absolute_difference_as_percent_of_the_mean_size": 1.1, "mean_absolute_difference_in_changes_between_members_as_percent_of_their_mean_size": 4.8}, "PBEsol against r²SCAN+rVV10": {"on_each_member's_sign": {"agree": 3, "disagree": 0}, "on_each_pair's_order": {"agree": 2, "disagree": 0, "too_close_to_tell": 1}, "mean_difference": 1.23, "mean_absolute_difference_as_percent_of_the_mean_size": 7.3, "mean_absolute_difference_in_changes_between_members_as_percent_of_their_mean_size": 35.0}, "LDA against r²SCAN+rVV10": {"on_each_member's_sign": {"agree": 3, "disagree": 0}, "on_each_pair's_order": {"agree": 2, "disagree": 1}, "mean_difference": 3.73, "mean_absolute_difference_as_percent_of_the_mean_size": 12.3, "mean_absolute_difference_in_changes_between_members_as_percent_of_their_mean_size": 52.1}, "HSE06 against r²SCAN+rVV10": {"on_each_member's_sign": {"agree": 3, "disagree": 0}, "on_each_pair's_order": {"agree": 3, "disagree": 0}, "mean_difference": -6.53, "mean_absolute_difference_as_percent_of_the_mean_size": 10.6, "mean_absolute_difference_in_changes_between_members_as_percent_of_their_mean_size": 3.1}}}, {"quantity": "the barrier to uniform reversal across the cation planes, in meV per formula unit", "methods_and_checks": ["DFT, from structures that the learned potential PET-MAD proposed. Each semilocal functional has its own relaxations, and any other method is a single point on those of r²SCAN+rVV10. A barrier is its top over the starting state, so it leaves out the larger climb from any lower structure on the way. Barriers have no measured values. The nearest checks against measurements follow, for r²SCAN+rVV10. The steepest slope of a uniform reversal's energy against its polarisation, on the route where it's least, against the coercive fields along c of (111) HfO2 films with Ce, Y or Zr: 7.7 times as large on 5 values (mark 50%). This missed our marks. Films switch by nuclei and moving walls."], "members": [{"member": "n = 0 (Hf32O63)", "r²SCAN+rVV10": 158.5, "r²SCAN": 174.0, "PBEsol": 158.8, "LDA": 152.1, "HSE06": 191.7}, {"member": "n = 1 (Hf31SiO63)", "r²SCAN+rVV10": 172.6, "r²SCAN": 186.1, "PBEsol": 170.8, "LDA": 165.3, "HSE06": 202.0}, {"member": "n = 2 (Hf30Si2O63)", "r²SCAN+rVV10": 190.7, "r²SCAN": 198.3, "PBEsol": 189.6, "LDA": 177.2, "HSE06": 212.7}], "agreement": {"margin": 2.0, "all methods": {"on_each_member's_sign": {"agree": 3, "disagree": 0}, "on_each_pair's_order": {"agree": 3, "disagree": 0}}, "r²SCAN against r²SCAN+rVV10": {"on_each_member's_sign": {"agree": 3, "disagree": 0}, "on_each_pair's_order": {"agree": 3, "disagree": 0}, "mean_difference": 12.2, "mean_absolute_difference_as_percent_of_the_mean_size": 7.0, "mean_absolute_difference_in_changes_between_members_as_percent_of_their_mean_size": 24.5}, "PBEsol against r²SCAN+rVV10": {"on_each_member's_sign": {"agree": 3, "disagree": 0}, "on_each_pair's_order": {"agree": 3, "disagree": 0}, "mean_difference": -0.867, "mean_absolute_difference_as_percent_of_the_mean_size": 0.6, "mean_absolute_difference_in_changes_between_members_as_percent_of_their_mean_size": 6.5}, "LDA against r²SCAN+rVV10": {"on_each_member's_sign": {"agree": 3, "disagree": 0}, "on_each_pair's_order": {"agree": 3, "disagree": 0}, "mean_difference": -9.07, "mean_absolute_difference_as_percent_of_the_mean_size": 5.2, "mean_absolute_difference_in_changes_between_members_as_percent_of_their_mean_size": 22.0}, "HSE06 against r²SCAN+rVV10": {"on_each_member's_sign": {"agree": 3, "disagree": 0}, "on_each_pair's_order": {"agree": 3, "disagree": 0}, "mean_difference": 28.2, "mean_absolute_difference_as_percent_of_the_mean_size": 16.2, "mean_absolute_difference_in_changes_between_members_as_percent_of_their_mean_size": 34.8}}}, {"quantity": "the polarisation that reverses by the tetragonal structure, in μC/cm²", "methods_and_checks": ["DFT, from structures that the learned potential PET-MAD proposed. Each semilocal functional has its own relaxations, and any other method is a single point on those of r²SCAN+rVV10. The nearest checks against measurements follow, for r²SCAN+rVV10. The polarisation by the tetragonal route, against spontaneous ones inferred from Y-doped HfO2 films: 12% off on 3 values (mark 20%). This met our marks. That polarisation, against √3 times the remanent one of (111) HfO2 films with Ce, Y or Zr: 2.1 times as large on 5 values (mark 20%); the changes are 46% off; 2 of 2 go the right way. This missed our marks. A remanent value counts only the part of a film that is polar and switches."], "members": [{"member": "n = 0 (Hf32O63)", "r²SCAN+rVV10": 54.7, "r²SCAN": 52.7, "PBEsol": 55.1, "LDA": 57.6}, {"member": "n = 1 (Hf31SiO63)", "r²SCAN+rVV10": 50.3, "r²SCAN": 48.2, "PBEsol": 50.9, "LDA": 53.6}, {"member": "n = 2 (Hf30Si2O63)", "r²SCAN+rVV10": 44.7, "r²SCAN": 42.1, "PBEsol": 45.8, "LDA": 48.9}], "agreement": {"margin": 0.3, "all methods": {"on_each_member's_sign": {"agree": 3, "disagree": 0}, "on_each_pair's_order": {"agree": 3, "disagree": 0}}, "r²SCAN against r²SCAN+rVV10": {"on_each_member's_sign": {"agree": 3, "disagree": 0}, "on_each_pair's_order": {"agree": 3, "disagree": 0}, "mean_difference": -2.23, "mean_absolute_difference_as_percent_of_the_mean_size": 4.5, "mean_absolute_difference_in_changes_between_members_as_percent_of_their_mean_size": 6.0}, "PBEsol against r²SCAN+rVV10": {"on_each_member's_sign": {"agree": 3, "disagree": 0}, "on_each_pair's_order": {"agree": 3, "disagree": 0}, "mean_difference": 0.7, "mean_absolute_difference_as_percent_of_the_mean_size": 1.4, "mean_absolute_difference_in_changes_between_members_as_percent_of_their_mean_size": 7.0}, "LDA against r²SCAN+rVV10": {"on_each_member's_sign": {"agree": 3, "disagree": 0}, "on_each_pair's_order": {"agree": 3, "disagree": 0}, "mean_difference": 3.47, "mean_absolute_difference_as_percent_of_the_mean_size": 6.9, "mean_absolute_difference_in_changes_between_members_as_percent_of_their_mean_size": 13.0}}}, {"quantity": "the polarisation that reverses across the cation planes, in μC/cm²", "methods_and_checks": ["DFT, from structures that the learned potential PET-MAD proposed. Each semilocal functional has its own relaxations, and any other method is a single point on those of r²SCAN+rVV10. The nearest checks against measurements follow, for r²SCAN+rVV10. The polarisation by the tetragonal route, against spontaneous ones inferred from Y-doped HfO2 films: 12% off on 3 values (mark 20%). This met our marks. That polarisation, against √3 times the remanent one of (111) HfO2 films with Ce, Y or Zr: 2.1 times as large on 5 values (mark 20%); the changes are 46% off; 2 of 2 go the right way. This missed our marks. A remanent value counts only the part of a film that is polar and switches."], "members": [{"member": "n = 0 (Hf32O63)", "r²SCAN+rVV10": 67.4, "r²SCAN": 68.8, "PBEsol": 67.1, "LDA": 66.6}, {"member": "n = 1 (Hf31SiO63)", "r²SCAN+rVV10": 73.1, "r²SCAN": 74.4, "PBEsol": 72.7, "LDA": 72.2}, {"member": "n = 2 (Hf30Si2O63)", "r²SCAN+rVV10": 79.2, "r²SCAN": 81.0, "PBEsol": 78.8, "LDA": 78.0}], "agreement": {"margin": 0.3, "all methods": {"on_each_member's_sign": {"agree": 3, "disagree": 0}, "on_each_pair's_order": {"agree": 3, "disagree": 0}}, "r²SCAN against r²SCAN+rVV10": {"on_each_member's_sign": {"agree": 3, "disagree": 0}, "on_each_pair's_order": {"agree": 3, "disagree": 0}, "mean_difference": 1.5, "mean_absolute_difference_as_percent_of_the_mean_size": 2.0, "mean_absolute_difference_in_changes_between_members_as_percent_of_their_mean_size": 4.2}, "PBEsol against r²SCAN+rVV10": {"on_each_member's_sign": {"agree": 3, "disagree": 0}, "on_each_pair's_order": {"agree": 3, "disagree": 0}, "mean_difference": -0.367, "mean_absolute_difference_as_percent_of_the_mean_size": 0.5, "mean_absolute_difference_in_changes_between_members_as_percent_of_their_mean_size": 0.8}, "LDA against r²SCAN+rVV10": {"on_each_member's_sign": {"agree": 3, "disagree": 0}, "on_each_pair's_order": {"agree": 3, "disagree": 0}, "mean_difference": -0.967, "mean_absolute_difference_as_percent_of_the_mean_size": 1.3, "mean_absolute_difference_in_changes_between_members_as_percent_of_their_mean_size": 3.4}}}]}